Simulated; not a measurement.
{"formula": "VWAl", "space_group": "P3m1", "property": "relaxed structure and formation energy", "method": {"name": "r²SCAN", "program": "our DFT code", "known_error": "On alloys and other crystals with few anions or none in our tests, it missed measured formation enthalpies by 0.05 eV per atom and volumes by 1.5% on average. Its competing phases and elements may have used any of our builds. Put on one zero, their energies agreed within 0.13 meV per atom in nine of ten, but about one magnetic run in fifty ended in another state."}, "notes": ["A learned potential took the relaxation's first steps, and DFT finished it. No distortion of lower symmetry was looked for, except any that an order of spins or orbitals brings, so the crystal may be unstable against one.", "The values with spin–orbit coupling rest on a further run, with no atom moved. All the others leave it out. In our tests on six compounds, our DFT code and VASP differed by 0.01 eV per atom on average in the coupling's effect on the formation energy.", "In our tests the cohesive energies of 22 transition metals missed by 0.4 eV per atom on average, and a compound carries its elements' errors in proportion.", "The states at the Fermi level are averaged over about 0.1 eV.", "The formation energy is relative to bcc V, bcc W and fcc Al.", "Our list of phases has no other structure of this formula, so none was compared."], "values": {"formation_energy_eV_per_atom": -0.177, "energy_above_hull_meV_per_atom": 61, "cohesive_energy_eV_per_atom": 5.59, "band_gap_eV": 0.0, "states_at_fermi_level_per_eV_per_atom": 0.31, "unenhanced_sommerfeld_coefficient_mJ_per_K2_per_mol_of_atoms": 0.73, "density_g_per_cm3": 9.88, "volume_Å3_per_atom": 14.67, "magnetic_order": "none", "formation_energy_with_spin_orbit_eV_per_atom": -0.166, "band_gap_with_spin_orbit_eV": 0.0, "states_at_fermi_level_with_spin_orbit_per_eV_per_atom": 0.32, "dimensions_of_bonding": 3, "is_polar": true, "nearest_neighbours_Å": {"V–W": 2.61, "V–Al": 2.68}, "neighbours": {"V": "6 W (3 at 2.61 and 3 at 3.19 Å), 6 Al (3 at 2.68 and 3 at 3.06 Å) and 2 V at 2.68 Å", "W": "6 V (3 at 2.61 and 3 at 3.19 Å), 2 W at 2.68 Å and 6 Al (3 at 2.72 and 3 at 3.01 Å)", "Al": "6 V (3 at 2.68 and 3 at 3.06 Å), 2 Al at 2.68 Å and 6 W (3 at 2.72 and 3 at 3.01 Å)"}, "lowest_mixture_of_other_formulas": [{"formula": "VAl", "space_group": "P2_1/m", "share_of_atoms": 0.556, "formation_energy_eV_per_atom": -0.351, "structure_is_from": "OQMD"}, {"formula": "VW7", "space_group": "P4/mmm", "share_of_atoms": 0.222, "formation_energy_eV_per_atom": -0.056, "structure_is_from": "OQMD"}, {"formula": "VW5Al2", "space_group": "P-4m2", "share_of_atoms": 0.222, "formation_energy_eV_per_atom": -0.137, "structure_is_from": "OQMD"}], "energy_above_that_mixture_meV_per_atom": 61}, "structure": {"cell": {"a": 4.352, "c": 2.683}, "sites": [["V", "1a", 0, 0, 0], ["W", "1b", "1/3", "2/3", 0.2656], ["Al", "1c", "2/3", "1/3", 0.651]], "relaxed_in": "r²SCAN", "before_relaxation": {"source": "a calculated one from the Alexandria database", "space_group": "P3m1", "cell": {"a": 4.375, "c": 2.697}, "sites": [["V", "1a", 0, 0, 0], ["W", "1b", "1/3", "2/3", 0.2686], ["Al", "1c", "2/3", "1/3", 0.654]]}}, "notes_on_the_results": {"notes": ["The hull is built from a list of measured and predicted phases of these elements, in the same method. Most of those were relaxed by a learned potential and then loosely by DFT, which in a few left the potential's cell as it was. Where a further search of such a phase's structure and magnetic order ended lower and lowers the hull, that result counts.", "No lower state came from starting with parallel or opposed spins."]}, "run_times": {"relaxation_and_ground_state": ["The learned potential PET-OMat, first guess at the structure, which DFT may not use (3 atoms): 7 s on 4 vCPUs (AMD EPYC).", "Our DFT code, r²SCAN single point, 10 runs: from 6 s (3 atoms, 832 k-points, light settings) to 43 s (6 atoms, 512 k-points, spin-polarised, light settings) on 4 vCPUs (Intel Xeon), summing to 2.7 min.", "Our DFT code, r²SCAN relaxation (3 atoms, 1,050 k-points, 6 steps): 13 s on 4 vCPUs (Intel Xeon).", "Our DFT code, r²SCAN relaxation (3 atoms, 4,500 k-points, 6 steps): 10 s on 16 vCPUs (AMD EPYC).", "Our DFT code, r²SCAN single point with band energies (3 atoms, 1,125 k-points, bands at 449 k-points): 19 s on 4 vCPUs (Intel Xeon).", "Our DFT code, r²SCAN single point with density of states (3 atoms, 3,087 k-points): 23 s on 4 vCPUs (Intel Xeon).", "Our DFT code, r²SCAN+SOC single point with density of states (3 atoms, 3,087 k-points): 17 s on 16 vCPUs (Intel Xeon).", "Together these used 22 vCPU-minutes."]}}